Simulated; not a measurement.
{"step": "CH3N(CH3)CH2C(CH2)O* → CH3N(CH3)CHC(CH2)O* + H*", "face": "δ-Ni₂Si(100)", "about": "Part of a network of reactions for the thermal atomic layer deposition of Ni2Si on itself. The slab was cut from the crystal at rev-vdW-DF2's lattice (a = 5.016, b = 3.715, c = 7.040 Å), and is 6.9 Å thick, with its lowest 44% of atoms held and Ni outermost. In rev-vdW-DF2 it had the lowest surface energy, by only 1 to 3%, of 57 endings of 9 low-index faces that aren't polar, each in its smallest cell, at chemical potentials midway between those of the film's equilibria with its two neighbouring solids. In rev-vdW-DF2's tests of this slab with Cl, CO and an adatom, a finer k-mesh than the energies' moved an energy of adsorption by up to 0.007 eV (0.5%), a wider cell (where the site was the same) by 0.009 eV (0.7%), and more held layers by 0.07 eV (5.0%), where the percentages are of those energies' mean size. The film is taken to be this form of the crystal, though it may grow in another, or be amorphous.", "method": "Plane-wave PAW DFT in our DFT code. rev-vdW-DF2 made the structures and vibrations, from starts that learned potentials proposed, and r²SCAN+rVV10, optB88-vdW and RPBE are single points on those structures. optB88-vdW is close kin to rev-vdW-DF2, so their agreement shows little, and RPBE has no dispersion, so it binds large fragments too weakly. A star marks what is adsorbed. Each fragment is alone in its cell on a clean face, where a film that grows is crowded and rough. Energies are electronic, with no zero-point energy unless they say so. The slab is Ni48Si24, with its lowest 32 atoms held, in a cell of 1.05 nm² by 25 Å, with a dipole correction. Its k-mesh is 2×2 shifted for structures and 3×3 for energies, which are extrapolated from a Gaussian smearing of 0.2 eV. Each energy had a search for lower electronic states. rev-vdW-DF2's also tested for a magnet, and the other methods have spin only where it found one. Wavenumbers are with the slab held still, so by the reduced mass the stretch of a bond to one of its atoms is too low, by up to about half where that atom is much the lighter. Reactants and products are each at their lowest found, and apart, from runs that aren't among those timed here. Atoms count as bonded within 1.22 times the sum of their covalent radii plus 0.1 Å, and hollows of different stacking aren't told apart.", "search": "The learned potential PET-MAD began 18 scans and 40 guesses with the bonds half made, and refined the lowest, which it also tried at 24 other places. Another learned potential climbed from 32 copies of the lowest tops. DFT tried 4 of the lowest paths, and a lower one may exist. Moves between sites and conformers are taken to be faster than the step. One calculator jumped between all these structures, which is the likely cause of any warning on its trajectory's energy.", "known_errors": ["Against 15 barriers of small molecules on Ru, Rh, Ir and NiAl, derived from measurements (three are those of functionals that match molecular beams, one of them RPBE), the mean absolute error was 0.41 eV (46% of the mean size) in rev-vdW-DF2, 0.50 (55%) in r²SCAN+rVV10, 0.35 (39%) in optB88-vdW and 0.16 (18%) in RPBE. On average rev-vdW-DF2 put the 7 from the gas 0.56 eV (77%) too low, the 5 splittings on the surface 0.29 eV (31%) too low and the 3 recombinations 0.28 eV (22%) too high. In rev-vdW-DF2, 29 differences between them of over 0.2 eV (0.87 on average) were 58% off, and 86% had the right sign. So rev-vdW-DF2 missed our pass mark (0.2 eV and 25%, with differences under 50% off and 85% right in sign). RPBE met it. Trends between faces are barely tested. No measured case had a halogen, a precursor or a large ligand, or was on Mo or a silicide.", "A random 162 steps were searched again on PET-MAD alone, about three times as hard and from another seed. In rev-vdW-DF2 its top was over 0.1 eV lower (about 14% of a typical barrier) in 24, and that much higher in 11. Only 10 of the lower ones were converged saddles that lead to the products, and those were at most 0.5 eV lower.", "As a test of the program alone, VASP made r²SCAN+rVV10 single points on the same structures for 1099 steps of smaller fragments without spin. Its barriers differed from our DFT code's by a mean 0.004 eV (0.6% of their mean size), and by at most 0.03."], "outcome": "The top is a saddle that was converged on DFT's forces, with a negative curvature along its mode. DFT relaxations from its two sides gave the structures before and after it. Those could stop at 0.05 eV/Å, so either may be a shelf and no true minimum.", "top_above_the_reactants_eV": {"rev-vdW-DF2": 1.15, "r²SCAN+rVV10": 1.26, "optB88-vdW": 1.2, "RPBE": 0.9, "range": "0.36 eV, 32% of their mean size (0.11 eV without RPBE)"}, "reaction_energy_eV": {"rev-vdW-DF2": 0.41, "r²SCAN+rVV10": 0.44, "optB88-vdW": 0.5, "RPBE": 0.4, "range": "0.10 eV, 23% of their mean size (0.09 eV without RPBE)", "signs": "agree"}, "rates": {"about": "By transition-state theory, at kT/h over the highest in free energy of the top and the two sides, with no tunnelling, diffusion or count of equivalent paths. Where two fragments meet, a constant is per site, and is to be multiplied by both coverages. The adsorbate's atoms vibrate harmonically on a rigid slab, with imaginary modes and those under 50 cm⁻¹ raised to that, which understates the entropy of what is loosely bound.", "°C": [200, 300, 400], "forward": {"rev-vdW-DF2_zero_point_change_to_the_top_eV": -0.22, "rev-vdW-DF2_prefactor_over_the_top_at_300_°C_per_s": "1.9e+14", "log10_rate_constant_per_s": {"rev-vdW-DF2": [4.2, 6.1, 7.4], "r²SCAN+rVV10": [3.0, 5.1, 6.6], "optB88-vdW": [3.7, 5.7, 7.0], "RPBE": [6.9, 8.3, 9.3], "range": [3.9, 3.2, 2.7], "range_without_RPBE": [1.2, 1.0, 0.8]}}, "backward": {"rev-vdW-DF2_zero_point_change_to_the_top_eV": -0.05, "rev-vdW-DF2_prefactor_over_the_top_at_300_°C_per_s": "7.2e+13", "log10_rate_constant_per_s": {"rev-vdW-DF2": [6.4, 7.8, 8.7], "r²SCAN+rVV10": [5.5, 7.0, 8.1], "optB88-vdW": [6.8, 8.1, 9.0], "RPBE": [9.0, 9.9, 10.6], "range": [3.5, 2.9, 2.5], "range_without_RPBE": [1.3, 1.1, 0.9]}}}, "in_rev-vdW-DF2": {"apart": {"CH3N(CH3)CH2C(CH2)O*": "C to 1 Ni (×2); O to 1 Si; N to 1 Ni", "CH3N(CH3)CHC(CH2)O*": "C to 1 Ni (×3); O to 1 Ni; N to 1 Ni", "H*": "H to 2 Ni"}, "along_the_path": {"before": {"eV_against_the_top_on_the_structures_mesh": -0.25, "parting_C6–H8_Å": 1.12, "bonded": "C to 1 Ni; O to 1 Ni"}, "top": {"eV_against_the_top_on_the_structures_mesh": 0.0, "parting_C6–H8_Å": 1.44, "bonded": "C to 1 Ni (×2); O to 1 Ni; H to 1 Ni"}, "after": {"eV_against_the_top_on_the_structures_mesh": -0.23, "parting_C6–H8_Å": 2.29, "bonded": "C to 1 Ni (×2); O to 1 Ni; H to 2 Ni"}}, "at_the_top": {"bonds_to_the_slab_Å": {"C1–Ni(s)": [2.04], "C4–Ni(s)": [2.33], "O5–Ni(s)": [1.97], "H8–Ni(s)": [1.73]}, "own_bonds_Å": {"C1–C4": 1.44, "C4–O5": 1.28, "C4–C6": 1.5, "C6–N9": 1.37, "N9–C10": 1.46, "N9–C14": 1.46}, "bader_charge_e": -0.3, "bader_charges_e": {"C1": -0.18, "C4": 0.76, "O5": -1.13, "C6": 0.4, "N9": -1.03, "C10": 0.33, "C14": 0.31}, "work_function_eV": {"clean": 4.95, "with_it": 4.04}, "d_band_centre_of_the_bonded_atoms_when_clean_eV": -1.43, "largest_move_of_a_slab_atom_Å": 0.44, "wavenumbers_cm-1": "468i 55 64 86 95 128 176 197 215 264 298 338 373 387 451 504 536 636 718 814 848 875 907 941 994 1030 1071 1116 1124 1148 1181 1241 1352 1373 1386 1395 1412 1426 1434 1438 1449 1478 2845 2882 2990 2992 3003 3031 3041 3073 3089", "structure_Å": "C1 0.00 0.00 1.79; H2 -0.14 -1.08 1.69; H3 -0.78 0.50 2.37; C4 1.36 0.41 2.01; O5 2.39 -0.34 1.82; C6 1.51 1.86 2.37; H7 0.58 2.30 2.74; H8 1.44 2.36 1.03; N9 2.61 2.41 2.98; C10 2.48 3.83 3.29; H11 2.57 4.43 2.36; H12 3.28 4.13 3.98; H13 1.50 4.04 3.75; C14 3.96 2.05 2.57; H15 4.66 2.35 3.36; H16 4.22 2.58 1.64; H17 4.02 0.97 2.39; Ni(s) 0.20 1.16 0.13; Ni(s) 2.79 -1.19 0.09; Ni(s) 1.87 3.05 -0.49"}}, "run_times": ["a search for a fragment's poses with the learned potential PET-MAD (89 atoms): 745 s on 16 vCPUs (AMD EPYC).", "a search for a step's saddles with the learned potential PET-MAD (89 atoms): 637 s on 16 vCPUs (Intel Xeon).", "rev-vdW-DF2 search for a saddle and its ends in our DFT code, with the learned potential PET-MAD choosing the steps, 2 runs (89 atoms): 508 to 908 s each on 16 vCPUs (AMD EPYC).", "rev-vdW-DF2 relaxation of a slab in our DFT code (72 atoms): 23 s on 16 vCPUs (AMD EPYC).", "rev-vdW-DF2 single point on a slab in our DFT code, with a search for lower electronic states, 3 runs (72 to 89 atoms): 17 to 350 s each on 16 vCPUs (AMD EPYC).", "r²SCAN+rVV10 single point on a slab in our DFT code, with a search for lower electronic states, 2 runs (72 to 89 atoms): 100 to 167 s each on 16 vCPUs (AMD EPYC).", "optB88-vdW single point on a slab in our DFT code, with a search for lower electronic states, 2 runs (72 to 89 atoms): 37 to 100 s each on 16 vCPUs (AMD EPYC, Intel Xeon).", "RPBE single point on a slab in our DFT code, with a search for lower electronic states, 2 runs (72 to 89 atoms): 30 to 97 s each on 16 vCPUs (AMD EPYC, Intel Xeon).", "searches for saddles and their ends with a learned potential, and not DFT (89 atoms): 18 s on one shared H100.", "rev-vdW-DF2 force constants of an adsorbate by finite differences in our DFT code, 3 runs (89 atoms): 461 to 1,911 s each on 16 vCPUs (AMD EPYC)."]}